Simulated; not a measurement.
{"formula": "As2Se3", "space_group": "P2_1/m", "property": "surface energy and band edges", "of": {"face": "(0 1 0)", "termination": "half a plane of Se, with As at 0.25 Å, As2Se3 at 1.93 Å, As2Se3 at 3.82 Å, As2Se3 at 5.72 Å, As at 7.40 Å and 3 Se at 7.62 Å beneath it as cut"}, "method": {"name": "r²SCAN+rVV10 on a slab", "program": "dft"}, "notes": ["The cut leaves half of one plane on each side, and a face that ends in a whole plane can have very different values.", "The cut breaks 7.9 As–Se (2.43 to 2.88 Å) bonds per nm², for the two new faces together.", "The slab is bare and stoichiometric. A learned potential (PET-OMat) chose its cut and starting positions, from which r²SCAN+rVV10 relaxed it, with its middle held."], "caution": "Some of these results are doubtful; see the notes after them.", "structure": {"cell": {"a": 6.52, "b": 15.192, "c": 9.899, "beta": 102.83}, "sites": [["As", "2e", 0.3797, 0.25, 0.2232], ["As", "2e", 0.5867, 0.25, 0.8049], ["As", "4f", 0.0931, 0.1317, 0.8226], ["As", "4f", 0.1026, 0.6186, 0.7974], ["As", "4f", 0.4092, 0.5146, 0.1784], ["Se", "2a", 0, 0, 0], ["Se", "2e", 0.192, 0.25, 0.6608], ["Se", "2e", 0.7517, 0.25, 0.3488], ["Se", "2e", 0.981, 0.25, 0.9773], ["Se", "4f", 0.2139, 0.5025, 0.6602], ["Se", "4f", 0.2576, 0.1275, 0.3503], ["Se", "4f", 0.3054, 0.6229, 0.3409], ["Se", "4f", 0.484, 0.1262, 0.9794]], "relaxed_in": "r²SCAN+rVV10", "starting_structure": "a guess, made by putting other elements into another crystal's structure, and relaxing or resizing it with learned potentials", "slab": {"atoms": 160, "thickness_A": 30.4, "surface_cell": {"a": 9.9, "b": 13.04, "gamma": 77.2}}}, "values": {"surface_energy_J_per_m2": null, "ionisation_energy_eV": null, "electron_affinity_eV": null}, "ground_state": {"method": "r²SCAN+rVV10", "program": "dft", "energy_above_hull_meV_per_atom": 29, "magnetic_order": "none"}, "notes_on_the_results": {"notes": ["More than 3.5 Å below the face, neighbouring atoms move 0.7 Å against each other as the slab relaxes, so it may no longer be a piece of this crystal. So its figures are unreliable, and none is given as a value.", "The remaining notes are on the crystal's structure and ground state.", "The crystal lies 29 meV per atom above another structure of this formula, a measured one (COD 9011471) in space group P2_1/c.", "At its size, the gap in r²SCAN+rVV10 is typically 20 to 40% too narrow, by our tests, and can be under half the real one."], "on_the_method": {"known_error": "None applies, since it gives no value."}}, "run_times": {"this_property": ["The learned potential PET-OMat, first guess at the structure, which DFT may not use (40 atoms): 19 s on 4 vCPUs (AMD EPYC).", "The learned potential PET-OMat, screening and relaxations of candidate slabs, 6 runs: from 15 s (at most 128 atoms) to 8.1 min (at most 128 atoms, 12 faces) on 16 vCPUs (AMD EPYC), summing to 25 min.", "r²SCAN+rVV10 relaxation in a fixed cell, 11 runs (cell with vacuum): from 2.8 min (80 atoms, 6 k-points, 7 steps) to 20 min (120 atoms, 12 k-points, 12 steps) on 16 vCPUs (Intel Xeon), summing to 90 min.", "r²SCAN+rVV10 single point, 17 runs: from 57 s (40 atoms, 50 k-points) to 12 min (120 atoms, 27 k-points, cell with vacuum) on 16 vCPUs, summing to 1.8 h.", "r²SCAN+rVV10 single point with band energies, 2 runs (240 atoms, 4 k-points, bands at 9 k-points, cell with vacuum): 12 to 18 min each on 32 vCPUs (Intel Xeon).", "r²SCAN+rVV10 single point with band energies, 3 runs: from 20 s (40 atoms, 16 k-points, bands at 1 k-point) to 13 min (160 atoms, 9 k-points, bands at 14 k-points, cell with vacuum) on 16 vCPUs, summing to 14 min.", "HSE06 single point with band energies (40 atoms, 6 k-points, bands at 5 k-points): 82 s on 32 vCPUs (AMD EPYC).", "Together these used 79 vCPU-hours.", "These runs were for 5 cuts of its faces together."]}}